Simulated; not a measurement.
{"formula": "Ca2YScTe4", "space_group": "P2/m", "property": "orbital make-up of the electronic states", "method": {"name": "r²SCAN+rVV10, with Löwdin's projections of the states", "program": "our DFT code", "known_error": "In our tests on 61 crystals, our DFT code and VASP agreed within 0.05 eV on a centre and 1 point on a share nine times in ten, but another choice of orbitals often changes a share by 10 to 60% of itself, and typically moves a centre by 0.1 eV, or by 0.3 for an early metal's d and 0.7 for a metal's p."}, "notes": ["Our DFT code projects the states on free atoms' orbitals, made orthogonal by Löwdin's method, and our own script averages over energy, so counts and shares are approximate.", "A shell's centre is the mean energy of the middle 80% of its filled states, over all its element's atoms, and its marks are the means around their 10% and 90% points. Its count includes its share of the bonds, so a formally empty shell has one too.", "Energies are from the Fermi level, and states are counted down to −17 eV. A shell may have gaps between its marks, so its centre is a mean and needn't be a level. Weight in a distant band can pull a mark far out, and the centre too.", "Densities of states are of both spins, and are converged to about 5%, except beside narrow peaks and in dips. Those at the Fermi level are averaged over about 0.1 eV, so beside a steep edge they take in its tail.", "The rest of the states lies in shells that aren't named, such as most elements' outer s, or in no orbital, as between the atoms. Most metals' empty p shells aren't projected on, so their neighbours' counts and shares take in part of that weight.", "The empty d shell of Ca is projected on for the shares, and not for the counts.", "The d shells of Ca, Y and Sc are wide enough to take in part of the neighbours' states, so their weight in the filled states and at the Fermi level can be too high.", "These states are calculated without spin–orbit coupling, which would split Te 5p."], "values": {"filled_shells": {"Y 4d": {"electrons_per_atom": 2.2, "centre_eV": null, "lower_mark_eV": null, "upper_mark_eV": -0.2}, "Sc 3d": {"electrons_per_atom": 1.9, "centre_eV": -2.59, "lower_mark_eV": null, "upper_mark_eV": -0.1}, "Te 5s": {"electrons_per_atom": 1.7, "centre_eV": -12.61, "lower_mark_eV": -13.0, "upper_mark_eV": -12.2}, "Te 5p": {"electrons_per_atom": 5.0, "centre_eV": -4.24, "lower_mark_eV": -5.5, "upper_mark_eV": -3.2}}, "states_at_the_fermi_level_per_eV_per_atom": 0.49, "mean_states_per_eV_per_atom_in_ranges_from_the_fermi_level": {"−1.5 to 0 eV": 0.17, "−0.3 to 0 eV": 0.44, "0 to 0.3 eV": 0.57, "0 to 1.5 eV": 0.97}, "shares_at_the_fermi_level_percent": {"Sc 3d": 45, "Y 4d": 26, "Ca 3d": 15, "Te 5p": 6, "the rest": 8}, "states_at_the_fermi_level_per_eV_per_atom_of_its_element": {"Ca 3d": 0.29, "Y 4d": 0.99, "Sc 3d": 1.77, "Te 5s": 0.004, "Te 5p": 0.059}}, "structure": {"cell": {"a": 7.485, "b": 4.321, "c": 7.621, "beta": 109.06}, "sites": [["Ca", "1a", 0, 0, 0], ["Ca", "1e", 0.5, 0.5, 0], ["Y", "1f", 0, 0.5, 0.5], ["Sc", "1g", 0.5, 0, 0.5], ["Te", "2m", 0.2543, 0, 0.7421], ["Te", "2n", 0.2608, 0.5, 0.2629]], "relaxed_in": "r²SCAN+rVV10", "starting_structure": "a calculated one from the Alexandria database"}, "ground_state": {"method": "r²SCAN+rVV10", "program": "our DFT code", "energy_above_hull_meV_per_atom": 51, "magnetic_order": "none"}, "notes_on_the_results": {"notes": ["Part of Y 4d lies far down, among the s bands, which pull its lower mark down to −9.7 eV, and can pull its centre too, which comes out at −3.60 eV, so neither is given as a value.", "Part of Sc 3d lies far down, among the s bands, which pull its lower mark down to −7.0 eV, so that isn't given as a value.", "Within 1.5 eV of the Fermi level the density of states, per eV and atom and averaged over about 0.1 eV, is highest (1.72) at +1.35 eV. Unaveraged, it is under 0.002, as in a gap or a very light band, from about −2.21 to −1.06 eV."]}, "run_times": {"this_property": ["Our DFT code, r²SCAN+rVV10 single point with density of states, 2 runs (8 atoms, 200 k-points, 1,350-point k-mesh for the density of states): 37 s each on 16 vCPUs (AMD EPYC).", "Of these, the runs added for the analysis of the shells (methods run: r²SCAN+rVV10) used 9.9 vCPU-minutes.", "Of these, the runs added for the analysis of the Fermi level (methods run: r²SCAN+rVV10) used 9.9 vCPU-minutes.", "A calculation may also rest on runs that weren't added for it."]}}